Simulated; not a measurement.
{"formula": "Sr3Pt3Ga8", "space_group": "C2/m", "property": "plasma frequency and Fermi velocity", "method": {"name": "r²SCAN", "program": "The DFT code and BoltzTraP2 26.3.1", "known_error": "In our tests on 28 metals, its plasma frequencies missed the measured ones by 13% in the median and were mostly too high, most of all in the magnets Fe and FeSn, at 1.7 and 2.6 times the measured."}, "notes": ["BoltzTraP2 interpolated the bands from 1566 irreducible k-points. The sums over the Fermi surface are at 300 K, without spin–orbit coupling. The plasma frequency is Drude's, unscreened. All electrons are taken to have one mean free path λ, which isn't calculated. Correlations that make electrons heavier are left out."], "structure": {"cell": {"a": 16.089, "b": 4.477, "c": 9.126, "beta": 123.04}, "sites": [["Sr", "2a", 0, 0, 0], ["Sr", "4i", 0.2899, 0, 0.3031], ["Pt", "2c", 0, 0, 0.5], ["Pt", "4i", 0.3459, 0, -0.0009], ["Ga", "4i", 0.1335, 0, 0.4205], ["Ga", "4i", 0.1499, 0, 0.861], ["Ga", "4i", 0.3466, 0, 0.7172], ["Ga", "4i", 0.493, 0, 0.3204]], "relaxed_in": "r²SCAN", "starting_structure": "a calculated one from the Alexandria database"}, "values": {"plasma_frequency_eV": 3.44, "rms_fermi_velocity_1e5_m_per_s": 5.46, "resistivity_times_mean_free_path_1e-16_ohm_m2": 24.4, "lowest_plasma_frequency_eV": 2.26, "highest_plasma_frequency_eV": 4.57, "resistivity_times_mean_free_path_along_best_axis_1e-16_ohm_m2": 14.0, "resistivity_times_mean_free_path_along_worst_axis_1e-16_ohm_m2": 51.0}, "ground_state": {"method": "r²SCAN", "program": "dft", "energy_above_hull_meV_per_atom": 86, "magnetic_order": "none"}, "notes_on_the_results": {"notes": ["The plasma frequency is 4.57 eV along b, 3.09 at 25° from the normal to the ab plane and 2.26 at 5° from [10−1], with a root mean square of 3.44. On their own k-mesh, these sums have 0.30 states per eV and atom at the Fermi level.", "The resistivity times λ is 14.0 × 10⁻¹⁶ Ω m² along b, 31.1 at 25° from the normal to the ab plane and 51.0 at 5° from [10−1], with a harmonic mean of 24.4."]}, "run_times": {"this_property": ["r²SCAN single point with band energies, 8 runs (14 atoms, 189 k-points): from 16 s (bands at 85 k-points) to 53 s (bands at 783 k-points) on 16 vCPUs, summing to 5.2 min.", "BoltzTraP2, band interpolation and Boltzmann transport, 4 runs (14 atoms, 6 bands): from 3 s (85 irreducible k-points) to 13 s (1,566 irreducible k-points) on 4 vCPUs (Intel Xeon), summing to 25 s.", "Together these used 84 vCPU-minutes."]}}